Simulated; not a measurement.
{"property": "adsorption energy", "adsorbate": "SiH(NMe2)3", "adsorbate_name": "tris(dimethylamino)silane", "adsorbate_formula": "C6H19N3Si", "surface": "TiN(111), with a full layer of NH in the places of the next N", "series": ["Adsorption of the dimethylaminosilanes on TiN(111), with a full layer of NH in the places of the next N, changing the number of amino groups", "Adsorption of SiH(NMe2)3 on NHx-ended nitrides, changing the nitride", "Adsorption of SiH(NMe2)3 on TiN(111), changing how the surface is ended"], "definition": "The energy of the slab with one adsorbate, less those of the relaxed clean slab and the free adsorbate, so that a negative one means binding. It has no zero-point, thermal or spin–orbit term.", "method": "Plane-wave PAW DFT, with a dipole correction and Gaussian smearing of 0.2 eV, extrapolated to none. r²SCAN+rVV10 relaxed the slabs at a cutoff of 570 eV with a shifted 2×2 mesh, and their energies are single points with a shifted 3×3 mesh. rev-vdW-DF2 and vdW-DF2 each relaxed the lowest structure and its references again, with no search of its own (so a looser form may be lower in it) and with the slab scaled to its own lattice, at 510 eV (570 for vdW-DF2). The free adsorbate is in a box, at Γ with 0.01 eV of smearing, relaxed from a conformer that the learned potential OrbMol chose. The DFT code's cutoffs are the middle of a smooth edge, and its single points have its search for lower electronic states. The slab's runs have no spin.", "slab": "The slab was cut from the bulk crystal, with 7 atomic layers, of which 4 are Ti. The lowest 3 are held at the bulk's places. A held layer of O covers its back. Its cell has 48 Ti, 48 N, 12 H and 12 O, and one adsorbate on one side, which is 1.08 per nm².", "search": "The learned potential PET-MAD with D3 and another learned potential proposed poses from 240 starts and 48 further moves. DFT took a few steps in 10 trials, and went on to relax 4. The search was for the whole molecule, and didn't look for its reactions, whose products may lie much lower. Starts were put in contact, so a barrier may lie between the gas and a structure here.", "known_errors": "This sort of face wasn't checked against measurements. On others r²SCAN+rVV10 mostly bound small adsorbates too strongly, with mean errors of 23% for atoms, radicals and CO on bare metals, 31% for other molecules there and 41% on bare conducting compounds. Against the RPA on its own structures, on Cu, Ru, Mo and TiN, r²SCAN+rVV10 bound molecules more strongly by 0.42 eV on average (44%, in 38 cases), and atoms and radicals by 0.45 eV (12%, in 17). rev-vdW-DF2 did so by 21% and 13%. In 70 random cases, two searches that were at least as thorough as this one differed by over 0.05 eV in five (by up to 1.2 eV, or about 50%), and in a sixth only one of them found a minimum with the molecule whole. So a lower structure is missed in a few per cent or more. In 25 cases, 1.3 to 2 times the area moved the energy by 0.02 eV on average (1%), and 0.19 at most. On ten metallic faces two more held layers moved CO's and O's energies by 0.06 eV on average (2%), and by 0.13 at most.", "notes": ["The full, ordered layer is an idealised ending."], "adsorption_energy_eV": {"r²SCAN+rVV10": -0.69, "rev-vdW-DF2": -0.59, "vdW-DF2": -0.63}, "agreement": "The 3 functionals agree on the sign. They span 0.10 eV, or 14% of r²SCAN+rVV10's value.", "log10_of_the_desorption_rate_per_s": {"about": "Only an estimate, which takes the binding energy for the barrier. Its prefactor of 1e16 per second is assumed, and could be off by two or three powers of ten. Each 0.1 eV of error in the energy is about another, and r²SCAN+rVV10 mostly binds too strongly, so the true rate is probably higher, and may lie outside the range. A reaction may come first.", "150 °C": {"r²SCAN+rVV10": 8, "range_over_the_functionals": [8, 9]}, "300 °C": {"r²SCAN+rVV10": 10, "range_over_the_functionals": [10, 11]}}, "in_r²SCAN+rVV10": {"geometry": {"about": "A bond here is a distance within 0.4 Å of the sum of two covalent radii, or 0.3 Å with H.", "binding": "No atom of it is within bonding distance of the surface, and it has no ordinary hydrogen bond.", "pair_that_comes_nearest_to_a_bond_ang": {"adsorbate H to surface H": 2.06}, "height_of_its_lowest_C_over_the_outermost_N_ang": 3.15, "its_most_changed_bonds_free_and_adsorbed_ang": {"Si–N": [[1.718, 1.732], [1.713, 1.711], [1.716, 1.715]]}, "largest_move_in_the_slab_but_for_H_ang": {"Ti": 0.02}, "shortest_distance_to_its_periodic_images_ang": 3.9}, "parts_of_the_energy_eV": {"straining_the_slab": 0.02, "straining_the_adsorbate": 0.04, "between_its_periodic_images_without_the_slab": -0.03, "joining_the_two_in_those_shapes": -0.72}, "rVV10's_term_within_the_whole_eV": -0.56, "bader_charges_e": {"net_on_the_adsorbate's_atoms": 0.0}, "dipole_of_the_free_adsorbate_debye": 0.69, "work_function_clean_and_covered_eV": [2.49, 2.64], "other_relaxed_structures": [{"binding": "No atom of it is within bonding distance of the surface. It accepts 1 hydrogen bond.", "energy_from_the_same_zero_eV": -0.6}], "structure": {"about": "In Å, from the slab's nearest atom, with z along the outward normal.", "cell_ang": [[10.347, 0.0, 0.0], [-5.174, 8.961, 0.0], [0.0, 0.0, 31.0]], "adsorbate": ["Si -3.71 -0.39 3.60", "H -3.32 -0.62 5.02", "C -6.32 -0.62 4.39", "N -5.32 -0.94 3.39", "C -5.89 -1.38 2.14", "H -6.98 0.19 4.07", "H -5.84 -0.32 5.33", "H -6.94 -1.50 4.61", "H -5.11 -1.56 1.41", "H -6.59 -0.64 1.72", "H -6.46 -2.32 2.27", "C -2.76 -2.74 2.54", "N -2.73 -1.28 2.49", "C -1.39 -0.80 2.22", "H -3.78 -3.09 2.73", "H -2.10 -3.15 3.32", "H -2.44 -3.15 1.57", "H -0.68 -1.05 3.03", "H -1.40 0.29 2.09", "H -1.01 -1.24 1.30", "C -2.55 2.09 4.11", "N -3.53 1.30 3.39", "C -4.19 2.03 2.34", "H -2.11 1.51 4.92", "H -3.01 2.99 4.55", "H -1.73 2.44 3.45", "H -3.49 2.43 1.59", "H -4.91 1.39 1.82", "H -4.75 2.90 2.74"], "nearest_atoms_of_the_slab": ["H 0.00 0.00 0.00", "H -5.18 -0.03 0.00", "H -2.61 1.38 0.01", "H -5.20 -3.11 0.00", "H -2.64 -4.59 0.01", "H -2.73 -1.47 0.01", "H -7.80 -1.56 0.01", "H -5.21 2.94 0.01", "H -0.01 -3.07 0.02", "H -2.61 4.43 0.01", "N -0.02 -0.04 -1.01", "N -2.61 -1.54 -1.00", "N -5.20 -3.04 -1.01", "N -5.19 -0.04 -1.01", "N -2.61 1.44 -1.00", "N -2.61 -4.53 -1.00", "H -7.79 1.44 0.01", "N -0.02 -3.04 -1.00", "N -7.78 -1.54 -1.00", "N -5.20 2.94 -1.01", "N -2.61 4.43 -1.00", "Ti -4.34 -1.54 -2.08", "N -7.78 1.45 -1.00", "H -0.02 2.93 0.01", "Ti -1.74 -0.05 -2.08", "Ti -1.75 -3.03 -2.05", "Ti -6.92 -0.04 -2.07", "Ti 0.84 -1.54 -2.07"]}}, "as_the_other_functionals_relaxed_it": {"rev-vdW-DF2": {"lattice_longer_by_percent": 0.1, "distance_from_its_H_to_H_ang": 2.07}, "vdW-DF2": {"lattice_longer_by_percent": 2.5, "distance_from_its_H_to_H_ang": 2.12}}, "orbital_levels_from_the_vacuum_eV": {"about": "An empty level within 1.2 eV of the vacuum is left out.", "r²SCAN+rVV10": {"free_adsorbate": {"highest_filled": -4.91}}}, "runs_below": "They are those on the slab with its adsorbate, and any that ran out of memory. The references' had like inputs, and are left out with their warnings. The first steps were stopped after six on purpose, which the DFT code can call a failure.", "run_times": ["relaxations with a learned potential, and not DFT (149 atoms): 44 s on one shared H100.", "search for poses with the learned potential PET-MAD-S 1.6.0 and D3 (149 atoms): 2,261 s on 16 vCPUs (AMD EPYC).", "r²SCAN+rVV10 first steps from several poses in the DFT code, 3 runs (149 atoms): 749 to 2,056 s each on 8 vCPUs (AMD EPYC, Intel Xeon).", "r²SCAN+rVV10 relaxation, 4 runs (149 atoms): 111 to 713 s each on 8 vCPUs (AMD EPYC, Intel Xeon).", "run in the DFT code that needed more memory, 2 runs: 398 to 685 s each on 8 vCPUs (AMD EPYC).", "r²SCAN+rVV10 single point (149 atoms): 545 s on 16 vCPUs (AMD EPYC).", "r²SCAN+rVV10 single point, 3 runs (149 atoms): 638 to 1,229 s each on 8 vCPUs (AMD EPYC, Intel Xeon).", "rev-vdW-DF2 relaxation (149 atoms): 168 s on 8 vCPUs (AMD EPYC).", "rev-vdW-DF2 single point (149 atoms): 97 s on 8 vCPUs (AMD EPYC).", "vdW-DF2 relaxation (149 atoms): 348 s on 8 vCPUs (AMD EPYC).", "vdW-DF2 single point (149 atoms): 70 s on 16 vCPUs (AMD EPYC)."]}